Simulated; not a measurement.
{"formula": "HfFeAl", "space_group": "Imma", "property": "Bader charges", "method": {"name": "r²SCAN, with Bader's analysis of the density", "program": "our DFT code", "known_error": "In our tests on over 100 crystals, our DFT code's and VASP's mean charges of an element differed by 0.01 e in the median, and by about 0.3 e at most, in perchlorates, where our DFT code's match a calculation with all the electrons."}, "notes": ["A Bader charge is not an oxidation state: in a salt it's usually smaller, and in an alloy it also counts how the atoms share the space.", "Our own script averages the atoms' charges, and gives any maximum of the density on a bond between two like atoms of a non-metal or metalloid to those atoms.", "Electrons between the atoms, as in an electride, count as an atom's unless the density has a maximum there.", "The values leave out spin–orbit coupling.", "The remaining notes are on the crystal's structure and ground state.", "r²SCAN puts the magnetic metals Cr, Fe and Co too low in energy beside many of their compounds, so one that has been made can seem unstable, most of all where that element is among its competing phases.", "r²SCAN can give a metal moments that are too large, or that the real one lacks, and can choose the wrong order."], "structure": {"cell": {"a": 5.082, "b": 5.172, "c": 7.144}, "sites": [["Hf", "4e", 0, 0.25, 0.6196], ["Fe", "4c", 0.25, 0.25, 0.25], ["Al", "4a", 0, 0, 0]], "relaxed_in": "r²SCAN", "starting_structure": "a calculated one from the Alexandria database"}, "values": {"mean_charges_e": {"Hf": 1.16, "Fe": -1.48, "Al": 0.31}, "mean_basin_volumes_Å3": {"Hf": 15.6, "Fe": 18.6, "Al": 12.7}}, "ground_state": {"method": "r²SCAN", "program": "our DFT code", "energy_above_hull_meV_per_atom": 9, "magnetic_order": "ferromagnetic"}, "run_times": {"this_property": ["Our DFT code, r²SCAN single point with Bader charges (6 atoms, 1,024 k-points, spin-polarised): 21 s on 16 vCPUs (AMD EPYC)."]}}